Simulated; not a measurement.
{"formula": "Sr2P2Se6", "space_group": "R-3", "property": "effective masses", "method": {"name": "r²SCAN+rVV10 without spin–orbit coupling or phonons, as the bare bands' conductivity masses, averaged over each edge's carriers at 300 K", "program": "The DFT code and BoltzTraP2 26.3.1", "known_error": "In our tests against HSE06 with spin–orbit coupling, r²SCAN's mean masses were 8% off for the electrons of 12 semiconductors and 13% off for the holes of nine, which were mostly too light."}, "notes": ["A carrier's mass is the harmonic mean over directions.", "The distance to the next band is the least at one k-point, among the states within 0.1 eV of the edge.", "Coordinates of k are in the reciprocal axes of the conventional cell.", "The remaining notes are on the crystal's structure and ground state.", "The gap in r²SCAN+rVV10 is typically 20 to 30% too narrow, by our tests."], "values": {"electron_mass_mₑ": 1.3, "electron_masses_by_direction_mₑ": {"in the ab plane": 1.4, "along c": 1.1}, "electron_density_of_states_mass_mₑ": 1.4, "effective_density_of_conduction_states_at_300_K_per_cm3": 4.1e+19, "conduction_bottom_at": "zone-boundary point k = (0, 0, 1.5)", "distance_to_the_next_conduction_band_eV": 0.16, "hole_mass_mₑ": 1.0, "hole_masses_by_direction_mₑ": {"in the ab plane": 0.88, "along c": 1.4}, "hole_density_of_states_mass_mₑ": 2.2, "effective_density_of_valence_states_at_300_K_per_cm3": 8.5e+19, "valence_top_at": "zone-boundary point k = (0, 0.5, 1)", "distance_to_the_next_valence_band_eV": 0.3}, "structure": {"cell": {"a": 6.963, "c": 20.045}, "sites": [["Sr", "6c", 0, 0, 0.2091], ["P", "6c", 0, 0, 0.4446], ["Se", "18f", 0.0063, 0.4334, 0.7478]], "relaxed_in": "r²SCAN+rVV10", "starting_structure": "a guess, made by putting other elements into another crystal's structure, and relaxing or resizing it with learned potentials"}, "ground_state": {"method": "r²SCAN+rVV10", "program": "dft", "energy_above_hull_meV_per_atom": 88, "magnetic_order": "none"}, "notes_on_the_results": {"notes": ["The remaining notes are on the crystal's structure and ground state.", "The crystal lies 88 meV per atom above another structure of this formula, a measured one (COD 1536185) in space group P2_1/c."]}, "run_times": {"this_property": ["r²SCAN+rVV10 single point with band energies (10 atoms, 50 k-points, bands at 36 k-points): 16 s on 4 vCPUs (AMD EPYC).", "r²SCAN+rVV10 single point with band energies, 4 runs (10 atoms, 50 k-points): from 16 s (bands at 320 k-points) to 21 s (bands at 274 k-points) on 16 vCPUs (AMD EPYC), summing to 73 s.", "BoltzTraP2, band interpolation and Boltzmann transport (10 atoms, 5 bands, 542 irreducible k-points): 4 s on 4 vCPUs (AMD EPYC).", "Together these used 21 vCPU-minutes."]}}